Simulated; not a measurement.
{"formula": "Ba3GaO5", "space_group": "I4/mcm", "property": "surface energy and work function", "of": {"face": "(1 1 1)", "termination": "half a plane of Ba2Ga2, with BaO2 at 0.46 Å beneath it as cut"}, "method": {"name": "r²SCAN on a slab", "program": "dft"}, "notes": ["The cut leaves half of one plane on each side, and a face that ends in a whole plane can have very different values.", "The cut breaks 24.3 Ba–O (2.61 to 3.03 Å) and 4.5 Ga–O (1.85 Å) bonds per nm², for the two new faces together.", "The slab is bare and stoichiometric. A learned potential (PET-OMat) chose its cut and starting positions, from which r²SCAN relaxed it, with its middle held.", "The remaining notes are on the crystal's structure and ground state.", "Without a U, r²SCAN can turn an insulating oxide or halide with moments into a metal.", "r²SCAN can give a metal moments that are too large, or that the real one lacks, and can choose the wrong order."], "caution": "Some of these results are doubtful; see the notes after them.", "structure": {"cell": {"a": 7.233, "c": 11.838}, "sites": [["Ba", "4a", 0, 0, 0.25], ["Ba", "8h", 0.1745, 0.6745, 0], ["Ga", "4b", 0, 0.5, 0.25], ["O", "4c", 0, 0, 0], ["O", "16l", 0.1401, 0.6401, 0.3489]], "relaxed_in": "r²SCAN", "starting_structure": "a calculated one from the Alexandria database", "slab": {"atoms": 90, "thickness_A": 11.7, "surface_cell": {"a": 10.23, "b": 13.87, "gamma": 111.6}}}, "values": {"surface_energy_J_per_m2": null, "work_function_eV": null}, "ground_state": {"method": "r²SCAN", "program": "dft", "energy_above_hull_meV_per_atom": 57, "magnetic_order": "ferromagnetic"}, "notes_on_the_results": {"notes": ["More than 3.5 Å below the face, neighbouring atoms move 0.6 Å against each other as the slab relaxes, so it may no longer be a piece of this crystal. So its figures are unreliable, and none is given as a value."], "on_the_method": {"known_error": "None applies, since it gives no value."}}, "run_times": {"this_property": ["The learned potential PET-OMat, first guess at the structure, which DFT may not use (18 atoms): 8 s on 4 vCPUs (Intel Xeon).", "The learned potential PET-OMat, screening and relaxations of candidate slabs, 3 runs (at most 96 atoms): from 99 s (1 face) to 6.8 min (12 faces) on 16 vCPUs (Intel Xeon), summing to 11 min.", "r²SCAN relaxation in a fixed cell, 4 runs (spin-polarised, cell with vacuum): from 79 s (36 atoms, 25 k-points, 6 steps) to 6.7 min (90 atoms, 12 k-points, 8 steps) on 16 vCPUs (AMD EPYC), summing to 18 min.", "r²SCAN relaxation in a fixed cell (72 atoms, 15 k-points, spin-polarised, cell with vacuum, 16 steps): 22 s on one H100 GPU.", "r²SCAN single point, 9 runs (spin-polarised): from 88 s (36 atoms, 49 k-points, cell with vacuum) to 10 min (72 atoms, 32 k-points, cell with vacuum) on 16 vCPUs (AMD EPYC), summing to 53 min.", "r²SCAN single point with band energies, 2 runs (72 atoms, bands at 17 k-points, spin-polarised, cell with vacuum): 10 min (35 k-points) and 11 min (32 k-points) on 16 vCPUs (AMD EPYC).", "Together these used 27 vCPU-hours and 22 s of an H100.", "These runs were for 5 cuts of its faces together."]}}